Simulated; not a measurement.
{"series": "Permittivity and gap: rutile TiO₂ with 2 Al for Ti and 1 O vacancy in 16 formula units, in the lowest arrangement found, as a (hkl) film clamped to the lattice of MoO₂", "what_changes": "the film's plane", "about": "These values are gathered from the members' own records, and the series may have further members that aren't given here. A pair of members is compared in the methods that have both. The methods disagree on it if two put it in opposite orders, each by more than any stated margin, and it's otherwise too close to tell if one is within that margin. Signs are counted likewise. A percentage is null where the mean size is within the margin. Agreement between methods doesn't show that they're right.", "quantities": [{"quantity": "1000 over the static permittivity normal to the film", "methods_and_checks": ["DFT in VASP at 0 K, in small ordered cells, from structures that the learned potential PET-MAD proposed. Each functional has its own relaxations. A ferroelectric cell's permittivity is that of one frozen domain. So a dopant or strain that makes it more polar can lower it here, and yet raise it at room temperature, by bringing the Curie point nearer. No such permittivity has a check against measurements. Of the checks against measurements that bear on such cells, r²SCAN+rVV10 passed 1 and missed 4, as the members' records say. It missed the check of changes with doping and alloying. A doped cell is one arrangement in one shape of cell, either of which can decide the sign of a change. Undoped rutile TiO₂ is much too soft here. Its permittivity in r²SCAN+rVV10 is about 270 along a and 440 along c, against a measured 90 and 167 at room temperature, and 115 and 251 at 4 K (Samara and Peercy). So it probably turns polar too readily with strain or dopants. In PBEsol even the stress-free crystal distorts, by its vibration at (½, ½, ¼), which the real one doesn't."], "members": [{"note": "Its own record lists a doubt."}, {"note": "By formal charges, its ions' shifts give a polarisation in µC/cm² of 7.1 in r²SCAN+rVV10, 8 in PBEsol and 7.2 in the LDA. Its own record lists a doubt."}]}, {"quantity": "1000 over the mean static permittivity", "methods_and_checks": ["DFT in VASP at 0 K, in small ordered cells, from structures that the learned potential PET-MAD proposed. Each functional has its own relaxations. A ferroelectric cell's permittivity is that of one frozen domain. So a dopant or strain that makes it more polar can lower it here, and yet raise it at room temperature, by bringing the Curie point nearer. No such permittivity has a check against measurements. Of the checks against measurements that bear on such cells, r²SCAN+rVV10 passed 1 and missed 4, as the members' records say. It missed the check of changes with doping and alloying. A doped cell is one arrangement in one shape of cell, either of which can decide the sign of a change. Undoped rutile TiO₂ is much too soft here. Its permittivity in r²SCAN+rVV10 is about 270 along a and 440 along c, against a measured 90 and 167 at room temperature, and 115 and 251 at 4 K (Samara and Peercy). So it probably turns polar too readily with strain or dopants. In PBEsol even the stress-free crystal distorts, by its vibration at (½, ½, ¼), which the real one doesn't."], "members": [{"note": "Its own record lists a doubt.", "r²SCAN+rVV10": 8.0}, {"note": "By formal charges, its ions' shifts give a polarisation in µC/cm² of 7.1 in r²SCAN+rVV10, 8 in PBEsol and 7.2 in the LDA. Its own record lists a doubt."}]}, {"quantity": "the permittivity between fields of ±1 MV/cm normal to the film", "methods_and_checks": ["DFT in VASP at 0 K, in small ordered cells, from structures that the learned potential PET-MAD proposed. Each functional has its own relaxations. Of the checks against measurements that bear on such cells, r²SCAN+rVV10 passed none and missed 1, as the members' records say. A doped cell is one arrangement in one shape of cell, either of which can decide the sign of a change."], "members": [{"note": "The field switches it in every functional. Its own record lists a doubt."}, {"note": "Its own record lists a doubt."}]}, {"quantity": "the gap, in eV", "methods_and_checks": ["DFT in VASP at 0 K, in small ordered cells, from structures that the learned potential PET-MAD proposed. Each functional has its own relaxations, but for the hybrids and any G₀W₀, which are on the r²SCAN+rVV10 structures. Of the checks against measurements that bear on such cells, HSE06 passed 1 and missed none, as the members' records say. A doped cell is one arrangement in one shape of cell, either of which can decide the sign of a change."], "members": [{"note": "Its own record lists a doubt.", "r²SCAN+rVV10": 2.53, "PBEsol": 2.19, "LDA": 2.13, "HSE06": 3.72, "dielectric-dependent hybrid": 3.64}, {"note": "Its own record lists a doubt.", "r²SCAN+rVV10": 2.46, "PBEsol": 2.09, "LDA": 2.02, "HSE06": 3.62, "dielectric-dependent hybrid": 3.52}]}]}